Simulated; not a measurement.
{"formula": "Sr2AgPbCl8", "space_group": "P-1", "property": "magnetic ground state among collinear orders", "method": {"name": "r²SCAN+rVV10", "program": "dft", "known_error": "On insulators without a U in our tests, it told rightly whether a magnet has a net moment or is an antiferromagnet in 124 of 135, missed measured ordered moments by 0.4 μB on average, and gave an order to 9 of 22 that really have none. Its competing phases and elements may have used any of our builds. Put on one zero, their energies agreed within 0.13 meV per atom in nine of ten, but about one magnetic run in fifty ended in another state."}, "notes": ["The moments are spins alone, and a site's is that within a sphere whose radius is about 0.4 of its atom's shortest bond.", "A label such as Cl2 counts that element's sites, in the structure's order.", "The values with spin–orbit coupling rest on a further run, with no atom moved and the spins started along c. All the others leave it out.", "Without a U, the gap in r²SCAN+rVV10 of a compound with moments on an open d shell can be several times too narrow."], "caution": "Some of these results are doubtful; see the notes after them.", "structure": {"cell": {"a": 4.923, "b": 6.878, "c": 9.819, "alpha": 82.44, "beta": 88.31, "gamma": 82.94}, "sites": [["Ag", "1a", 0, 0, 0], ["Sr", "2i", 0.5013, 0.4739, 0.7546], ["Pb", "1b", 0, 0, 0.5], ["Cl", "2i", 0.0344, 0.3028, 0.2634], ["Cl", "2i", 0.0436, 0.1865, 0.7719], ["Cl", "2i", 0.425, 0.7666, -0.0265], ["Cl", "2i", 0.507, 0.7481, 0.4827]], "relaxed_in": "r²SCAN+rVV10", "starting_structure": "a calculated one from the Alexandria database"}, "values": {"magnetic_order": "antiferromagnetic", "kind_of_order_is_decided_in_this_method": true, "net_moment_μB_per_formula_unit": 0.0, "site_moments_μB": {"Ag": [0.38, -0.38], "Cl2": [0.11, -0.11], "Cl3": [0.13, -0.13]}, "with_spin_orbit": {"sizes_of_spin_moments_μB": {"Ag": 0.38}}, "without_it_on_the_same_k_points": {"sizes_of_spin_moments_μB": {"Ag": 0.38}}, "list_of_orders": [{"order": "the ground state's order (spins opposed in all of the Ag–Ag pairs at 4.92 Å, all at 6.88 Å and all at 9.82 Å)", "energy_meV_per_magnetic_atom": -1.4}, {"order": "spins opposed in all of the Ag–Ag pairs at 4.92 Å, none at 6.88 Å and all at 9.82 Å", "energy_meV_per_magnetic_atom": -1.1}, {"order": "spins opposed in all of the Ag–Ag pairs at 4.92 Å, all at 6.88 Å and none at 9.82 Å", "energy_meV_per_magnetic_atom": -0.8}, {"order": "spins opposed in none of the Ag–Ag pairs at 4.92 Å, none at 6.88 Å and all at 9.82 Å", "energy_meV_per_magnetic_atom": -0.7}, {"order": "parallel spins", "energy_meV_per_magnetic_atom": 0}]}, "ground_state": {"method": "r²SCAN+rVV10", "program": "dft", "energy_above_hull_meV_per_atom": 53}, "notes_on_the_results": {"notes": ["By their coarse meshes of k-points, the list's energies can be several meV off.", "The crystal's relaxation moved far from the starting structure.", "Spins are opposed in all of the Ag–Ag pairs at 4.92 Å and in all at 6.88 Å. The spins form alternating (111) layers, 4.0 Å apart.", "This is the lowest state found from 13 collinear starts. The list's distances and energies, per Ag, are from rougher runs with fewer k-points, on the structure relaxed from parallel spins. With the full k-points, and relaxed only where that promised a gain, this state lies 1.4 meV per Ag below parallel spins. Relaxing this order promised next to no gain, so its structure is the one to which the parallel start relaxed. The list leaves out further states, from −0.3 up."]}}